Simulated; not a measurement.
{"defect": "Ga in place of Al", "place": "2.8 Å into the amorphous Al₂O₃ from interface 1, the Ga face, (0001), of GaN under Al₂O₃", "stack": "Al₂O₃ on GaN(0001)", "series": ["Ga on the Al site of amorphous Al₂O₃ in a stack of Al₂O₃ on GaN(0001), by its depth at interface 1, the Ga face, (0001), of GaN under Al₂O₃"], "model": "The clean cell has 285 atoms and is 11.5 × 11.5 Å in the plane. It repeats 13 Å of GaN and 11 Å of amorphous Al₂O₃, with no vacuum. The cell is a periodic stack of 13 Å of GaN(0001), at its own r²SCAN lattice in the plane, and 11 Å of amorphous Al₂O₃, of about 3.2 g/cm³. The channel's two faces have 14 Ga–O, 12 N–Al, 3 N–H and 1 Ga–H bonds. The film has just enough oxygen to close every shell. The learned potentials NEP89 and PET-MAD melted the film and cooled it over about 110 ps, with restraints that kept the faces' chosen bonds, the layers and a small dipole, and hindered its crystallising. It was chosen from several such quenches for a clean gap and a weak field in the channel, in r²SCAN. r²SCAN made and undid 24 defects in it, to let it settle, and relaxed its atoms and its period. A real interface has many local structures, and this is only one model. The disorder of so small a cell leaves a built-in field of about 0.9 V/nm in the film, in HSE06, which shifts its levels with depth. The Al₂O₃ has partly ordered, following the crystal, with its O in five planes, so it is no true glass, though its band edges are taken as the glass's.", "method": "Plane-wave PAW DFT in our DFT code, with waves that fade out about a cutoff of 510 eV and end at 561, the one k-point (¼, ¼, ¼) and 0.01 eV of Gaussian smearing. The meta-GGA r²SCAN and the screened hybrid HSE06 each relaxed all the atoms, at a fixed lattice. The learned potential PET-MAD, which knows no charge, relaxed 44 starts near this site and proposed 10 forms. Rough neutral single points, and then the relaxed states' orbitals, suggested which charges could be stable with the Fermi level between about -0.7 and 4.7 eV on HSE06's scale below. No charge past ±4 was tried, nor past ±2 in a cell that differs from the clean one only by an O atom or an added H. r²SCAN relaxed the likeliest forms, and some that were built by rule, with the charge 0 or −1. In each charge that it held, it also relaxed any new form among the lowest two that another learned potential found from those forms and 32 or more distortions. That search had two rounds, whose starts and forms are counted together, repeats included. The second had more and other distortions, and handed up to twice as many forms to r²SCAN. HSE06 relaxed the lowest of them and further starts, with the charge 0 or −1. Each charge's lowest state was then solved again, in every functional, with a free spin and a search for lower electronic states. A charge counts only if it stays at the defect. Its periodic images are removed by this study's own solution of Komsa and Pasquarello's model, with a Gaussian charge and a fitted dipole between layers of calculated permittivity, lined up at the far atoms. As a check, HSE06 relaxed each state again in a cell of twice the area, without that search. A layer's band edges are calculated apart, in the same functional on a k-mesh, and lined up by the potential at its inner atoms. They are the bulk material's, and lack a thin layer's confinement, though a monolayer's are those of the lone sheet. A crystal's have r²SCAN's shift from spin–orbit coupling, which nothing else has, and a glass's lie in the tails of its bands. No energy has vibrations or temperature.", "known_errors": "Against 10 measured levels of dangling bonds at Si and SiC under SiO₂, HSE06 was 0.58 eV off on average (28% of the gap). That failed our check, as it did no better between like cases than predicting no change. On Si its +1/0 levels were on average 0.31 eV too low (28%), and its 0/−1 levels 0.13 eV too high (12%). On SiC those of a C adatom over a second-layer C, which may not be the measured centre, were 2.01 eV too high (62%). On the hollow site, which was tried afterwards, its +1/0 level was 0.43 eV too low (13%), and its 0/−1 level 0.92 eV too high (28%). Against 46 measured levels of main-group defects in bulk crystals, placed in the middle of such stacks' channels, HSE06 gave a value for 43, and was 0.13 eV off on average (7% of the gap). That missed our marks, but beat predicting no change between like cases. Against 24 measured levels of transition metals placed likewise, HSE06 was 0.18 eV off on average (13% of the gap). That passed our check. Against 9 measured levels in insulators, which are less surely assigned, HSE06 gave a value for 7, and was 0.54 eV off on average (8% of the insulator's calculated gap), mostly too low. That missed our marks, but beat predicting no change between like cases. Against 36 measured valence offsets at insulators, HSE06 was 0.73 eV off on average (36% of their size), mostly too low. That missed our marks, but beat predicting no change between like cases. HSE06's isotropic hyperfine couplings were a median of 22% from 9 measured ones. That missed our marks, but beat predicting no change between like cases. This stack's HSE06 barrier for holes from GaN into amorphous Al₂O₃, at its (0001) face, is 0.65 eV (60%) under the median of 5 laboratories' measurements, which span 1.4 eV. This stack's HSE06 barrier for holes from GaN into amorphous Al₂O₃, at its (000-1) face, is 0.56 eV (28%) under one laboratory's measurement. This stack's HSE06 barrier for electrons from GaN into amorphous Al₂O₃, at its (0001) face, is 0.40 eV (18%) under one laboratory's measurement. A 4×4 k-mesh moved r²SCAN's formation energies of seven defects by up to 0.03 eV (about 1%) in a stack on Si that is 12 Å wide, and a Si vacancy's by 0.18 eV (about 5%) in one of 11 Å. The search for forms had one round unless the method says two, and it can miss a lower one, above all in a glass. After one round, a harder search put some charge over 0.1 eV lower in r²SCAN in 18 of 70 random defects, by 0.55 eV on average (19% of those formation energies) and up to 1.3. After two, a third round did so in 8 of 50 others, by 0.47 eV on average (23% of those formation energies) and up to 1.0. A state with fewer than two unpaired electrons had our DFT code's light search for lower electronic states, and its standard one lowered none of 180 such states. In 139 defects, VASP's r²SCAN levels on the same structures differed by 0.02 eV on average (0.8% of the first layer's HSE06 gap).", "notes": ["None of the other charges that were tried gave HSE06 a deep level in that range. This cell can't show a shallow level.", "The defect may have further levels in its own layer's wider gap, since a charge whose orbital lies in the bands of GaN can't be kept on it here."], "conventions": "Edges, levels and orbitals count from each functional's own valence edge of GaN, where that layer comes nearest to the defect. A formation energy has the Fermi level there, and exchanges atoms with α-Ga and fcc Al. A solid element has its r²SCAN structure, a dense k-mesh, and no spin unless it's Cr, Mn, Fe, Co or Ni. A hybrid's energy for a metal is a doubtful zero, as the program often warned there of an unstable state, and its search lowered Co and Ni by 0.1 to 0.3 eV an atom. Atoms keep their numbers in the clean stack. The near atoms' places count from the defect's centre, with z across the layers. Each is at its periodic image nearest that, so a bond may cross the cell's edge. An IAO charge is an atom's charge in our DFT code's intrinsic atomic orbitals.", "the_site_in_the_clean_stack_in_HSE06": {"atoms": [{"atom": "Al189", "bonds_angstrom": ["O 1.776", "O 1.849", "O 1.919", "O 1.920", "O 1.970", "O 2.087"], "iao_charge": 1.26}]}, "band_edges_eV": {"HSE06": {"GaN": {"valence": 0.0, "conduction": 3.21}, "amorphous Al₂O₃": {"valence": -0.72, "conduction": 4.72}}, "HISS": {"GaN": {"valence": 0.0, "conduction": 4.06}, "amorphous Al₂O₃": {"valence": -0.95, "conduction": 5.55}}, "TASK": {"GaN": {"valence": 0.0, "conduction": 3.11}, "amorphous Al₂O₃": {"valence": -0.56, "conduction": 5.55}}, "r²SCAN": {"GaN": {"valence": 0.0, "conduction": 2.36}, "amorphous Al₂O₃": {"valence": -0.44, "conduction": 3.94}}, "G₀W₀ from HSE06, in the bulk crystal, on HSE06's scale, with no like correction to the defect's levels": {"known_error": "G₀W₀'s edges aren't shown to be better than the hybrids'. It has no vertex terms or vibrations, its gap of Si is 1.41 eV, or 26% over the 1.12 measured at room temperature, and a start from r²SCAN made seven crystals' gaps 6 to 15% narrower.", "GaN": {"valence": -0.8, "conduction": 3.11}}}, "lowest held charges as the Fermi level rises through the gap of GaN": {"HSE06": ["0"], "HISS": ["0"], "TASK": ["0"], "r²SCAN": ["0"]}, "charge_states": [{"charge": "0", "formation_energy_eV": {"HSE06": 3.12, "HISS": 3.29, "r²SCAN": 3.16}, "in_HSE06": {"net_spin_moment_mu_B": 0, "atoms": [{"atom": "Ga286", "bonds_angstrom": {"O261": 1.827, "O164": 1.887, "O267": 1.978, "O234": 1.998, "O246": 2.055, "O233": 2.229}, "iao_charge": 1.11}], "new_bonds_angstrom": {"O164–Ga286": 1.89, "O233–Ga286": 2.23, "O234–Ga286": 2.0, "O246–Ga286": 2.05, "O261–Ga286": 1.83, "O267–Ga286": 1.98}, "largest_move_of_a_host_atom_angstrom": {"within 5 Å": 0.13, "beyond": 0.07}, "included_correction_for_periodic_images_eV": 0.0, "near_atoms_angstrom": {"Ga286": [0.0, 0.0, 0.0], "O261": [-0.36, -1.75, 0.36], "O164": [-0.32, 0.47, -1.8], "O267": [0.31, 1.94, 0.25], "O234": [1.93, -0.52, -0.01], "O246": [-1.85, 0.19, 0.88], "O233": [0.43, 0.12, 2.18], "Al211": [-1.19, 2.0, -1.22], "Al209": [2.01, -0.6, 1.8], "Al253": [-1.89, -1.52, 1.47], "Al262": [0.27, 1.89, 2.18], "Al199": [-0.6, -2.85, -0.97], "Al276": [3.02, 0.65, -0.92], "O163": [1.07, -2.71, -1.76], "Al255": [-2.83, 1.61, 1.28], "Al196": [2.68, -2.14, -1.05], "O268": [-0.82, -1.9, 2.95]}}, "change of HSE06's formation energy in a cell of twice the area, eV": -0.01}], "to_add_to_HSE06's_formation_energies_eV": {"with Al from amorphous Al₂O₃ that is in equilibrium with the element O": -7.49}, "charges_tried_and_not_held": {"HSE06": {"−1": "an electron lay in the stack's own empty states, wholly or in part"}, "r²SCAN": {"−1": "an electron lay in the stack's own empty states, wholly or in part"}}, "agreement_of_the_functionals": {"formation_energies_of_one_sign": "1 of 1"}, "run_times": ["r²SCAN relaxation in our DFT code, 8 runs (285 atoms): 92 to 436 s each on 16 vCPUs (AMD EPYC, Intel Xeon).", "search of the defect's forms with the learned potential PET-MAD, 2 runs (285 atoms): 234 to 275 s each on 16 vCPUs (AMD EPYC).", "r²SCAN single point with a search for lower states in our DFT code, 2 runs (285 atoms): 141 to 217 s each on 16 vCPUs (AMD EPYC).", "r²SCAN rough single points on the proposed forms in our DFT code, 2 runs (285 atoms): 30 to 176 s each on 16 vCPUs (AMD EPYC).", "relaxations with a learned potential, and not DFT, 2 runs (285 atoms): 8 to 15 s each on one shared H100.", "HSE06 relaxation in our DFT code (285 atoms): 342 s on 16 vCPUs (AMD EPYC).", "HSE06 single point with a search for lower states in our DFT code, 2 runs (285 atoms): 611 to 824 s each on 32 vCPUs (AMD EPYC, Intel Xeon).", "HSE06 relaxation in our DFT code, 2 runs (285 to 570 atoms): 15 to 45 s each on one H100.", "HSE06 relaxation in our DFT code (285 atoms): 1,114 s on 32 vCPUs (Intel Xeon).", "HISS single point with a search for lower states in our DFT code, 2 runs (285 atoms): 607 to 697 s each on 32 vCPUs (AMD EPYC).", "TASK single point with a search for lower states in our DFT code, 2 runs (285 atoms): 132 to 343 s each on 16 vCPUs (AMD EPYC, Intel Xeon).", "HSE06 relaxation in our DFT code (570 atoms): 684 s on 60 vCPUs (Intel Xeon)."]}